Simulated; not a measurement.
{"formula": "AgPtScO4", "space_group": "Imma", "property": "refractive index and optical absorption", "method": {"name": "r²SCAN by independent particles, moved to HSE06's gap, without excitons, local fields, phonons or spin–orbit coupling", "program": "dft", "known_error": "In our tests on 54 crystals with direct gaps over 1.2 eV, it missed the refractive index measured below the gap by 3% on average, while Abbe numbers were about a quarter too high, and absorption near the edge was often only half the measured."}, "notes": ["If p, d or f levels of Pt form a band edge, spin–orbit coupling mixes them, which can brighten a weak or forbidden transition, though not one that parity forbids.", "The onsets share the error of HSE06's gap. We have no test on such crystals, and in our tests on nine compounds of Pd, Pt or Ir without moments, none an oxide, fluoride or chloride, HSE06 missed the measured gap by 0.3 eV on average, either way.", "Coordinates of k are in the reciprocal axes of the conventional cell.", "The remaining notes are on the crystal's structure and ground state.", "r²SCAN puts Cu's and Ag's filled d levels too high, so such a compound's gap is typically 0.8 to 1.5 eV too narrow, and can close."], "structure": {"cell": {"a": 6.351, "b": 6.472, "c": 8.838}, "sites": [["Ag", "4e", 0, 0.25, 0.6264], ["Pt", "4c", 0.25, 0.25, 0.25], ["Sc", "4a", 0, 0, 0], ["O", "8h", 0, 0.0513, 0.2405], ["O", "8i", 0.2114, 0.25, 0.0199]], "relaxed_in": "r²SCAN", "starting_structure": "a calculated one from the Alexandria database"}, "values": {"refractive_index_at_long_wavelengths": 2.38, "electronic_permittivity": 5.66, "refractive_index_at_589_nm": 2.54, "refractive_index_at_589_nm_by_polarisation": {"along a": 2.61, "along b": 2.53, "along c": 2.5}, "birefringence_at_long_wavelengths": 0.094, "birefringence_at_589_nm": 0.112, "abbe_number": null, "onset_of_direct_absorption_at_1_per_μm_eV": 2.66, "onset_above_band_gap_eV": 0.3, "onset_of_direct_absorption_at_10_per_μm_eV": 3.22, "direct_absorption_at_589_nm_per_μm": 0, "efficiency_of_an_ideal_solar_cell_0.5_μm_thick_by_direct_absorption_percent": 8.9}, "ground_state": {"method": "r²SCAN", "program": "dft", "energy_above_hull_meV_per_atom": 91, "magnetic_order": "none"}, "notes_on_the_results": {"notes": ["Every transition is moved up by 1.17 eV, which makes the least direct gap 2.49 eV, as in HSE06. The band gap in HSE06 is 2.37 eV, and without phonons nothing is absorbed between the two.", "The transition across r²SCAN's least direct gap, at the zone-boundary point k = (0, 0, 1), is forbidden or nearly so: its Kane energy 2|p|²/m is under 0.01 eV. The first transition at that point whose mean Kane energy is 1 eV or more lies 3.05 eV higher.", "The polarisations' onsets lie close together: their spread, from where one reaches 1 per μm to where all do, is 0.06 eV.", "Up to 9 eV, the mean ε₂, smoothed by 0.1 eV, has peaks of 5.6 at 3.8 eV, 4.4 at 5.7 eV and 6.5 at 7.5 eV.", "The mean index rises by 0.1966 from 656 to 486 nm, for an Abbe number of 7.9, which doesn't count, since the crystal absorbs at or near those wavelengths.", "Sunlight (AM1.5G) offers 8.0 mA/cm² above the band gap of 2.37 eV, of which a film 500 nm thick on a mirror, with no reflection at its front, absorbs 4.7 by direct transitions. With only the radiative loss of a perfect absorber with that gap, a film's efficiency would be 8.9%.", "Spin–orbit coupling, which is left out, widens the band gap by 0.07 eV, but hardly changes the least direct one."]}, "run_times": {"this_property": ["HSE06 single point with band energies (14 atoms, 75 k-points, bands at 7 k-points): 25 s on 16 vCPUs (AMD EPYC).", "r²SCAN single point with independent-particle optics (14 atoms, 108 k-points, 133 bands, k·p interpolation between the k-points): 76 s on 4 vCPUs (AMD EPYC).", "r²SCAN single point with independent-particle optics (14 atoms, 108 k-points, 1 k-point for the optics, 39 empty bands): 14 s on 4 vCPUs (AMD EPYC).", "Together these used 13 vCPU-minutes."]}}